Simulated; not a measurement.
{"formula": "Ba8Sb4H2O", "space_group": "I4/mmm", "property": "surface energy and band edges", "of": {"face": "(1 0 3)", "termination": "half a plane of BaO, with Ba at 0.11 Å beneath it as cut"}, "method": {"name": "r²SCAN+rVV10 on a slab", "program": "dft"}, "notes": ["The cut leaves half of one plane on each side, and a face that ends in a whole plane can have very different values.", "The slab is bare and stoichiometric. A learned potential (PET-OMat) chose its cut and starting positions, from which r²SCAN+rVV10 relaxed it, with its middle held.", "The values leave out spin–orbit coupling.", "The remaining notes are on the crystal's structure and ground state.", "Without spin–orbit coupling, a narrow gap in r²SCAN+rVV10 of a compound of Sb, Te, Hg or Tl can be too wide as well as too narrow.", "With spin–orbit coupling a gap in r²SCAN+rVV10 is usually too narrow, so it needn't be nearer the real one than the gap without."], "caution": "Some of these results are doubtful; see the notes after them.", "values": {"surface_energy_J_per_m2": null, "ionisation_energy_eV": null, "electron_affinity_eV": null}, "structure": {"cell": {"a": 5.182, "c": 37.761}, "sites": [["Ba", "4c", 0, 0.5, 0], ["Ba", "4d", 0, 0.5, 0.25], ["Ba", "4e", 0, 0, 0.0846], ["Ba", "4e", 0, 0, 0.3407], ["Sb", "4e", 0, 0, 0.1798], ["Sb", "4e", 0, 0, 0.433], ["O", "2a", 0, 0, 0], ["H", "4e", 0, 0, 0.2711]], "relaxed_in": "r²SCAN+rVV10", "starting_structure": "a calculated one from the Materials Project", "slab": {"atoms": 150, "thickness_A": 24.0, "surface_cell": {"a": 5.18, "b": 40.84, "gamma": 90.0}}}, "ground_state": {"method": "r²SCAN+rVV10", "program": "dft", "energy_above_hull_meV_per_atom": 6, "magnetic_order": "none"}, "notes_on_the_results": {"notes": ["More than 3.5 Å below the face, neighbouring atoms move 0.6 Å against each other as the slab relaxes, so it may no longer be a piece of this crystal. So its figures are unreliable, and none is given as a value.", "The cut breaks 11.3 Ba–Sb (3.62 to 3.75 Å), 3.8 Ba–H (2.63 to 2.71 Å) and 1.9 Ba–O (2.59 to 3.19 Å) bonds per nm², for the two new faces together."], "on_the_method": {"known_error": "None applies, since it gives no value."}}, "run_times": {"this_property": ["The learned potential PET-OMat, first guess at the structure, which DFT may not use (15 atoms): 12 s on 4 vCPUs (AMD EPYC).", "The learned potential PET-OMat, screening and relaxations of candidate slabs, 4 runs: from 65 s (at most 200 atoms, 1 face) to 7.9 min (at most 128 atoms, 13 faces) on 16 vCPUs, summing to 13 min.", "r²SCAN+rVV10 single point, 16 runs: from 16 s (30 atoms, 4 k-points, cell with vacuum) to 3.8 min (150 atoms, 6 k-points, cell with vacuum) on 16 vCPUs (AMD EPYC), summing to 18 min.", "r²SCAN+rVV10 single point, 5 runs (15 atoms): from 17 s (16 k-points, cell with vacuum) to 52 s (96 k-points) on 4 vCPUs (AMD EPYC), summing to 2.9 min.", "r²SCAN+rVV10 relaxation in a fixed cell, 10 runs (cell with vacuum): from 14 s (15 atoms, 25 k-points, 6 steps) to 5.0 min (150 atoms, 5 k-points, 7 steps) on 16 vCPUs (AMD EPYC), summing to 20 min.", "r²SCAN+rVV10 single point with band energies, 5 runs (cell with vacuum): from 32 s (30 atoms, 36 k-points, bands at 17 k-points) to 10 min (150 atoms, 6 k-points, bands at 13 k-points) on 16 vCPUs (AMD EPYC), summing to 20 min.", "r²SCAN+rVV10 single point with band energies (15 atoms, 49 k-points, bands at 1 k-point): 16 s on 4 vCPUs (AMD EPYC).", "HSE06 single point with band energies (15 atoms, 49 k-points, bands at 3 k-points): 30 s on 32 vCPUs (AMD EPYC).", "HSE06 single point, 3 runs (cell with vacuum): from 34 s (15 atoms, 16 k-points) to 9.1 min (60 atoms, 4 k-points) on 16 vCPUs (AMD EPYC), summing to 12 min.", "Together these used 22 vCPU-hours.", "These runs were for 5 cuts of its faces together."]}}